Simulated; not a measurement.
{"formula": "ZrTiPd2Sn2", "space_group": "Pm", "property": "electric field gradients and quadrupole couplings", "method": {"name": "r²SCAN", "program": "dft", "known_error": "In our tests on 74 crystals, 83 quadrupole couplings of various elements lay typically 10% from the measured ones, and within 25% four times in five, though small ones can be far off."}, "notes": ["The gradients are for atoms at rest. Vzz is the tensor's principal value of largest size. A coupling is the size of eQVzz/h, for the isotope's tabulated quadrupole moment Q (Stone, IAEA, INDC(NDS)-0833, 2021). A site's number counts its element's sites in the structure's order.", "Spin–orbit coupling is left out, which can move the gradients at and beside Sn. In our tests it moved some heavy elements' by next to nothing, and Bi's in Bi₂Se₃ by over half.", "The remaining notes are on the crystal's structure and ground state.", "In an intermetallic compound, boride, carbide or silicide of a transition metal, the gap in r²SCAN can be too wide as well as too narrow."], "caution": "Some of these results are doubtful; see the notes after them.", "structure": {"cell": {"a": 8.863, "b": 4.433, "c": 13.293, "beta": 109.46}, "sites": [["Zr", "1a", 0, 0, 0], ["Zr", "1a", 0.2501, 0, 0.4984], ["Zr", "1a", 0.5012, 0, 0.0002], ["Zr", "1b", 0.1243, 0.5, 0.748], ["Ti", "1a", 0.7481, 0, 0.4969], ["Ti", "1b", 0.3759, 0.5, 0.25], ["Ti", "1b", 0.6244, 0.5, 0.7469], ["Ti", "1b", 0.875, 0.5, 0.2502], ["Pd", "1a", 0.1863, 0, 0.8739], ["Pd", "1a", 0.4399, 0, 0.3716], ["Pd", "1a", 0.6871, 0, 0.8702], ["Pd", "1a", 0.9329, 0, 0.3725], ["Pd", "1b", 0.0638, 0.5, 0.1298], ["Pd", "1b", 0.3177, 0.5, 0.6242], ["Pd", "1b", 0.5669, 0.5, 0.1295], ["Pd", "1b", 0.8066, 0.5, 0.6201], ["Sn", "1a", 0.1257, 0, 0.2511], ["Sn", "1a", 0.379, 0, 0.7489], ["Sn", "1a", 0.6263, 0, 0.2511], ["Sn", "1a", 0.8682, 0, 0.7438], ["Sn", "1b", 0.2523, 0.5, 0.0038], ["Sn", "1b", 0.5023, 0.5, 0.4955], ["Sn", "1b", 0.7501, 0.5, 0.9989], ["Sn", "1b", 0.9943, 0.5, 0.4963]], "relaxed_in": "r²SCAN", "starting_structure": "a calculated one from the Open Quantum Materials Database"}, "values": {"sites": {"Zr1": {"Vzz_1e21_V_per_m2": -0.22, "asymmetry": 0.36, "isotope": "91Zr", "quadrupole_coupling_size_MHz": 0.94, "highest_NQR_line_MHz": 0.275}, "Zr2": {"Vzz_1e21_V_per_m2": -1.07, "asymmetry": 0.3, "isotope": "91Zr", "quadrupole_coupling_size_MHz": 4.56, "highest_NQR_line_MHz": 1.35}, "Zr3": {"Vzz_1e21_V_per_m2": -0.39, "asymmetry": 0.26, "isotope": "91Zr", "quadrupole_coupling_size_MHz": 1.68, "highest_NQR_line_MHz": 0.496}, "Zr4": {"Vzz_1e21_V_per_m2": 0.54, "asymmetry": 0.42, "isotope": "91Zr", "quadrupole_coupling_size_MHz": 2.3, "highest_NQR_line_MHz": 0.669}, "Ti1": {"Vzz_1e21_V_per_m2": -0.28, "asymmetry": 0.64, "Vzz_axis": "at 52° to its shortest bond (to Pd)", "isotope": "49Ti", "quadrupole_coupling_size_MHz": 1.68, "highest_NQR_line_MHz": 0.345}, "Ti2": {"Vzz_1e21_V_per_m2": -0.041, "asymmetry": 0.55, "Vzz_axis": "along b", "isotope": "49Ti", "quadrupole_coupling_size_MHz": 0.248, "highest_NQR_line_MHz": 0.051}, "Ti3": {"Vzz_1e21_V_per_m2": 0.51, "asymmetry": 0.46, "Vzz_axis": "at 62° to its shortest bond (to Pd)", "isotope": "49Ti", "quadrupole_coupling_size_MHz": 3.07, "highest_NQR_line_MHz": 0.643}, "Ti4": {"Vzz_1e21_V_per_m2": 0.28, "asymmetry": 0.54, "Vzz_axis": "at 54° to its shortest bond (to Pd)", "isotope": "49Ti", "quadrupole_coupling_size_MHz": 1.67, "highest_NQR_line_MHz": 0.346}, "Pd1": {"Vzz_1e21_V_per_m2": null}, "Pd2": {"Vzz_1e21_V_per_m2": null}, "Pd3": {"Vzz_1e21_V_per_m2": null}, "Pd4": {"Vzz_1e21_V_per_m2": null}, "Pd5": {"Vzz_1e21_V_per_m2": null}, "Pd6": {"Vzz_1e21_V_per_m2": null}, "Pd7": {"Vzz_1e21_V_per_m2": null}, "Pd8": {"Vzz_1e21_V_per_m2": null}, "Sn1": {"Vzz_1e21_V_per_m2": -4.38, "asymmetry": 0.39}, "Sn2": {"Vzz_1e21_V_per_m2": -2.69, "asymmetry": 0.16}, "Sn3": {"Vzz_1e21_V_per_m2": -2.34, "asymmetry": 0.73}, "Sn4": {"Vzz_1e21_V_per_m2": 1.95, "asymmetry": 0.44}, "Sn5": {"Vzz_1e21_V_per_m2": 2.35, "asymmetry": 0.22}, "Sn6": {"Vzz_1e21_V_per_m2": 2.27, "asymmetry": 0.79}, "Sn7": {"Vzz_1e21_V_per_m2": 4.59, "asymmetry": 0.02}, "Sn8": {"Vzz_1e21_V_per_m2": 2.47, "asymmetry": 0.2}}}, "ground_state": {"method": "r²SCAN", "program": "dft", "energy_above_hull_meV_per_atom": 11, "magnetic_order": "none"}, "notes_on_the_results": {"notes": ["In 10²¹ V/m², Vzz comes out as +0.37 (asymmetry 0.26) at Pd1, −1.22 (asymmetry 0.17) at Pd2, −1.63 (asymmetry 0.84) at Pd3, −1.16 (asymmetry 0.27) at Pd4, −1.81 (asymmetry 0.90) at Pd5, +1.7 (asymmetry 0.04) at Pd6, −1.87 (asymmetry 0.76) at Pd7 and −1.0 (asymmetry 0.18) at Pd8. That isn't given as a value, since it's what is left of large parts that cancel, on which our codes have disagreed.", "Where the asymmetry is near 1, Vzz's sign and axis say little."]}, "run_times": {"this_property": ["r²SCAN single point with electric field gradients (24 atoms, 72 k-points): 42 s on 16 vCPUs (AMD EPYC)."]}}